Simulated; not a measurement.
{"material": "amorphous SiO₂/largely crystalline HfO₂ with an oxide layer of 50% Ge and 50% Mo", "family": "dipole layers between amorphous silica and largely crystalline hafnia", "design": {"dopant": "Mo", "codopant": "Ge", "share": 50}, "added_cations_1e14_per_cm2": {"Ge": 3.63, "Mo": 3.63}, "method": "Learned potentials made this structure. NEP89 quenched the two films, and PET-MAD relaxed them, and then, with every mass set to 25 u, melted the middle of the stack at 5000 K, held it at 3200 K for 4.5 ps, cooled it to 1400 K in 9 ps and then to 100 K, and relaxed it. r²SCAN at 500 eV (PAW, Γ point, dipole correction) then relaxed it for up to 12 steps, towards 0.12 eV/Å. Atoms tagged 0 stayed where the potentials put them, and those tagged 2 moved as one body. The undoped stacks' and crystalline oxides' values were calculated beforehand in the DFT code, with the same PAW files. A threshold shift is the vacuum step of a blank, which is the same stack with a layer of HfO₂, less this stack's.", "check_against_measurements": "This method missed its check: for six elements, differences between mean shifts were 0.32 V off, where 0.25 was allowed and predicting no change gives 0.44. That supports a large change's direction, and not its size. The other quantities are unchecked. No measured shift was compared for Ge. No measured shift was compared for Mo.", "limits": "There is no silicon channel, gate metal or fixed charge, and the layer was put at the interface by hand. The potentials have no explicit long-range electrostatics. PET-MAD's energies favour large dipoles more than r²SCAN's do, so it probably exaggerates differences between layers. The slab's free faces can set its gap. The melt's height is fixed by an assumed volume for each oxide, which the added thickness mostly repeats.", "note": "This is one small glass. Its step scatters from glass to glass by 0.6 to 1.2 V, depending on the layer, so only the mean of many is a prediction. A state's shares are as the DFT code divides it among the atoms, and another division would give other shares.", "zero_of_the_shifts": "The blank only adds HfO₂ to HfO₂, which should shift nothing, yet its vacuum step lies 0.26 ± 0.05 V from that of the stack with no layer, for an unknown cause. So the zero of these shifts is unsure by about that much, and those from the blank were mostly more negative than the measured ones.", "threshold_shift_of_all_cells_V": {"mean": -0.362, "standard_error": 0.067, "cells": 127, "mean_from_the_stack_with_no_layer": -0.097}, "r2SCAN": {"vacuum_step_hafnia_less_silica_eV": -1.962, "slab_gap_eV": 2.839, "highest_filled_state_shares": {"O": 0.95, "Si": 0.01, "Hf": 0.04, "Ge": 0.0, "Mo": 0.0}, "lowest_empty_state_shares": {"O": 0.38, "Si": 0.01, "Hf": 0.01, "Ge": 0.0, "Mo": 0.6}, "threshold_shift_V": 0.666, "largest_force_left_eV_per_angstrom": 0.109, "dopants": {"Ge": {"effective_coordination_number": 4.1, "oxygen_bond_angstrom": 1.771, "share_of_its_oxygens_on_Si": 0.12, "share_of_its_oxygens_on_Hf": 0.81}, "Mo": {"effective_coordination_number": 3.95, "oxygen_bond_angstrom": 1.788, "share_of_its_oxygens_on_Si": 0.27, "share_of_its_oxygens_on_Hf": 0.2}}, "Si_O_Si_bridges": 43, "oxygens_on_one_Si": 10, "O_O_bonds": 0}, "structure_from_the_learned_potentials": {"cell_angstrom": [10.5, 10.5, 30.0], "elements": "O O Si O O O O Si O O O Si O O O Si O Si Si O O O O O O O Si O Si Si O O O Si O O Si O Si O Si O O O O Si O O Si O Si O O O O Si O O Si O O Si Si O O Si Si O Si Si O O O O Hf O O O O O O O O O Hf Hf O Hf Hf O O Hf O Hf O O O Hf O Hf Hf O O O O O O Hf Hf O O O Hf Hf O O Hf O Hf O O Hf O O O Hf O O O O Hf Hf O Hf O O O Hf O O O O Hf Hf Ge O O O O Ge O O O O O O O Mo O O O Mo O O O Ge O Mo O Mo O Ge", "tags": "1000100110000110010010110010011010101111100110011111001110000100111100112212111222122212111221121121212122212211121212112222122111122211211121211111111111111111111111111111", "positions_angstrom": [[6.323, 9.092, 9.882], [10.329, 9.98, 5.437], [3.38, 1.358, 6.14], [6.757, 5.049, 8.334], [0.917, 9.449, 9.827], [6.169, 8.656, 5.637], [4.841, 9.188, 7.819], [2.257, 8.839, 10.464], [2.602, 4.694, 10.829], [3.032, 5.545, 5.212], [8.821, 7.913, 5.513], [7.364, 7.682, 6.18], [7.902, 3.769, 6.365], [8.019, 7.235, 10.273], [3.274, 2.147, 10.45], [0.332, 0.782, 6.256], [10.494, 8.426, 7.546], [4.221, 2.079, 9.132], [10.331, 9.633, 8.635], [9.469, 2.91, 8.361], [10.191, 3.622, 13.672], [4.723, 3.605, 8.961], [4.441, 6.054, 9.371], [5.342, 0.927, 9.37], [10.488, 4.592, 6.657], [1.016, 7.548, 5.246], [10.004, 3.752, 9.656], [3.54, 8.05, 5.874], [9.413, 3.357, 6.801], [3.332, 6.117, 10.565], [8.909, 4.262, 15.804], [0.295, 0.471, 7.859], [10.281, 2.872, 10.991], [10.304, 8.426, 5.915], [4.172, 6.421, 11.914], [1.853, 0.997, 5.82], [2.736, 9.546, 13.453], [8.432, 5.849, 12.419], [3.008, 3.3, 11.566], [5.864, 5.523, 13.73], [0.255, 2.576, 12.527], [9.912, 2.078, 5.933], [6.963, 6.157, 5.877], [6.442, 5.052, 10.788], [0.806, 4.557, 9.097], [3.625, 4.202, 5.978], [1.872, 6.428, 7.378], [3.764, 8.474, 14.272], [7.664, 8.428, 9.276], [3.627, 9.556, 10.014], [5.585, 4.907, 9.409], [10.32, 1.078, 12.962], [3.558, 1.579, 7.747], [3.666, 2.724, 5.289], [9.306, 9.04, 14.052], [5.033, 9.832, 9.281], [4.281, 3.757, 12.48], [4.324, 0.111, 5.673], [2.386, 6.914, 5.894], [5.187, 4.408, 6.346], [7.48, 7.823, 7.78], [7.938, 5.757, 10.902], [4.714, 9.126, 6.218], [2.556, 3.998, 7.202], [6.811, 0.966, 12.4], [10.379, 3.659, 15.323], [4.456, 5.284, 13.056], [1.862, 2.736, 12.535], [6.7, 4.818, 6.723], [1.29, 4.928, 7.614], [8.931, 4.852, 10.041], [8.834, 9.566, 9.23], [6.436, 5.776, 24.724], [1.186, 8.53, 22.963], [2.684, 3.546, 19.345], [1.178, 5.802, 22.772], [9.932, 7.156, 20.782], [3.186, 7.165, 21.048], [6.325, 4.673, 17.639], [4.69, 8.532, 22.951], [4.688, 0.557, 22.766], [6.436, 0.526, 24.719], [0.969, 4.672, 15.91], [2.934, 5.777, 24.717], [9.939, 9.65, 23.26], [8.184, 1.813, 24.356], [10.01, 6.659, 17.368], [8.185, 7.062, 24.353], [1.22, 0.673, 20.595], [8.574, 4.648, 19.01], [1.788, 7.555, 19.051], [4.686, 1.815, 24.35], [4.685, 3.28, 22.961], [4.861, 0.806, 20.431], [6.632, 4.655, 21.012], [9.936, 8.215, 24.788], [6.366, 9.843, 21.104], [6.572, 3.242, 19.366], [6.434, 8.217, 24.775], [4.801, 5.796, 20.727], [4.686, 7.067, 24.345], [7.655, 7.046, 18.771], [6.434, 2.967, 24.784], [4.678, 4.084, 19.602], [1.182, 3.278, 22.96], [9.933, 5.773, 24.724], [8.192, 8.527, 22.963], [8.084, 0.53, 20.575], [9.931, 4.397, 23.253], [9.932, 2.965, 24.781], [0.743, 2.558, 20.013], [8.619, 2.277, 19.588], [8.226, 6.152, 20.615], [2.932, 4.398, 23.253], [3.787, 0.246, 13.582], [2.939, 8.216, 24.774], [1.318, 6.052, 17.279], [9.939, 0.524, 24.732], [8.27, 5.87, 17.199], [6.439, 7.203, 20.973], [2.933, 2.966, 24.78], [2.939, 9.649, 23.249], [8.191, 0.551, 22.775], [4.687, 5.802, 22.768], [7.727, 9.887, 19.026], [1.184, 1.813, 24.352], [2.94, 0.525, 24.717], [5.467, 1.698, 18.761], [3.094, 1.802, 20.402], [4.472, 9.411, 19.318], [7.744, 5.258, 14.132], [6.436, 4.398, 23.255], [8.182, 3.273, 22.96], [1.183, 7.064, 24.352], [2.771, 4.703, 21.085], [1.288, 0.125, 18.631], [8.183, 5.801, 22.771], [1.17, 6.252, 20.698], [3.195, 4.987, 17.766], [2.66, 9.758, 21.028], [1.181, 0.555, 22.771], [9.95, 10.328, 21.042], [6.442, 9.65, 23.25], [6.38, 8.501, 19.395], [3.522, 6.963, 15.193], [2.178, 7.391, 16.151], [6.482, 1.915, 20.99], [2.243, 8.986, 12.059], [10.455, 10.277, 16.318], [3.08, 8.455, 19.843], [1.369, 9.822, 14.231], [0.919, 4.871, 19.121], [7.718, 6.622, 15.518], [2.272, 7.249, 10.169], [3.279, 5.585, 14.159], [2.764, 0.348, 16.216], [4.928, 6.608, 16.164], [1.399, 0.972, 16.996], [5.579, 1.424, 15.172], [2.06, 2.494, 17.688], [8.478, 0.982, 14.816], [7.016, 1.57, 13.955], [5.026, 9.425, 16.618], [0.325, 2.13, 15.745], [6.422, 9.564, 14.313], [4.836, 5.616, 17.589], [4.879, 6.829, 18.918], [10.119, 10.416, 14.514], [7.273, 3.285, 13.738], [5.003, 10.123, 15.057], [9.863, 4.621, 21.175], [9.863, 3.608, 19.729]]}, "structure_after_r2SCAN": {"cell_angstrom": [10.5, 10.5, 30.0], "elements": "O O Si O O O O Si O O O Si O O O Si O Si Si O O O O O O O Si O Si Si O O O Si O O Si O Si O Si O O O O Si O O Si O Si O O O O Si O O Si O O Si Si O O Si Si O Si Si O O O O Hf O O O O O O O O O Hf Hf O Hf Hf O O Hf O Hf O O O Hf O Hf Hf O O O O O O Hf Hf O O O Hf Hf O O Hf O Hf O O Hf O O O Hf O O O O Hf Hf O Hf O O O Hf O O O O Hf Hf Ge O O O O Ge O O O O O O O Mo O O O Mo O O O Ge O Mo O Mo O Ge", "tags": "1000100110000110010010110010011010101111100110011111001110000100111100112212111222122212111221121121212122212211121212112222122111122211211121211111111111111111111111111111", "positions_angstrom": [[6.321, 9.088, 9.881], [10.329, 9.98, 5.437], [3.38, 1.358, 6.14], [6.757, 5.049, 8.334], [0.918, 9.45, 9.829], [6.169, 8.656, 5.637], [4.841, 9.188, 7.819], [2.246, 8.847, 10.498], [2.573, 4.679, 10.825], [3.032, 5.545, 5.212], [8.821, 7.913, 5.513], [7.364, 7.682, 6.18], [7.902, 3.769, 6.365], [8.004, 7.228, 10.281], [3.246, 2.147, 10.451], [0.332, 0.782, 6.256], [10.494, 8.426, 7.546], [4.209, 2.08, 9.137], [10.331, 9.633, 8.635], [9.469, 2.91, 8.361], [10.057, 3.566, 13.701], [4.723, 3.605, 8.961], [4.426, 6.053, 9.404], [5.319, 0.921, 9.388], [10.488, 4.592, 6.657], [1.016, 7.548, 5.246], [9.979, 3.76, 9.664], [3.54, 8.05, 5.874], [9.413, 3.357, 6.801], [3.311, 6.105, 10.591], [8.587, 4.202, 15.789], [0.295, 0.471, 7.859], [10.221, 2.852, 10.996], [10.304, 8.426, 5.915], [4.105, 6.384, 11.973], [1.853, 0.997, 5.82], [2.587, 9.509, 13.558], [8.274, 5.88, 12.494], [2.93, 3.278, 11.571], [5.621, 5.461, 13.907], [0.163, 2.558, 12.54], [9.912, 2.078, 5.933], [6.963, 6.157, 5.877], [6.416, 5.04, 10.797], [0.783, 4.563, 9.098], [3.625, 4.202, 5.978], [1.872, 6.428, 7.378], [3.536, 8.402, 14.412], [7.661, 8.422, 9.276], [3.627, 9.531, 10.036], [5.579, 4.908, 9.409], [10.249, 1.045, 12.963], [3.558, 1.579, 7.747], [3.666, 2.724, 5.289], [9.102, 9.017, 13.913], [5.024, 9.822, 9.288], [4.155, 3.724, 12.554], [4.324, 0.111, 5.673], [2.386, 6.914, 5.894], [5.187, 4.408, 6.346], [7.48, 7.823, 7.78], [7.898, 5.764, 10.94], [4.714, 9.126, 6.218], [2.556, 3.998, 7.202], [6.476, 0.866, 12.436], [10.086, 3.614, 15.363], [4.26, 5.251, 13.138], [1.768, 2.726, 12.533], [6.7, 4.818, 6.723], [1.29, 4.928, 7.614], [8.927, 4.857, 10.119], [8.834, 9.559, 9.231], [5.944, 5.776, 24.876], [0.694, 8.53, 23.115], [2.213, 3.498, 19.508], [0.686, 5.802, 22.924], [9.456, 7.122, 20.917], [2.716, 7.156, 21.193], [5.874, 4.615, 17.813], [4.198, 8.532, 23.103], [4.196, 0.556, 22.918], [5.944, 0.526, 24.871], [0.626, 4.651, 16.002], [2.442, 5.777, 24.87], [9.447, 9.65, 23.413], [7.692, 1.812, 24.508], [9.585, 6.556, 17.526], [7.693, 7.061, 24.505], [0.719, 0.64, 20.737], [8.12, 4.618, 19.136], [1.334, 7.502, 19.165], [4.194, 1.814, 24.502], [4.193, 3.28, 23.113], [4.364, 0.768, 20.585], [6.164, 4.642, 21.156], [9.444, 8.214, 24.94], [5.879, 9.817, 21.246], [6.085, 3.203, 19.534], [5.942, 8.217, 24.927], [4.328, 5.788, 20.876], [4.194, 7.066, 24.497], [7.187, 7.018, 18.868], [5.942, 2.967, 24.937], [4.202, 4.058, 19.794], [0.69, 3.277, 23.112], [9.441, 5.772, 24.876], [7.7, 8.526, 23.115], [7.596, 0.506, 20.733], [9.439, 4.396, 23.405], [9.44, 2.965, 24.933], [0.264, 2.533, 20.206], [8.139, 2.26, 19.775], [7.749, 6.129, 20.739], [2.44, 4.398, 23.405], [3.625, 0.203, 13.796], [2.447, 8.216, 24.926], [0.912, 6.016, 17.392], [9.447, 0.524, 24.884], [7.831, 5.837, 17.313], [5.973, 7.192, 21.088], [2.441, 2.966, 24.932], [2.447, 9.649, 23.402], [7.699, 0.551, 22.927], [4.195, 5.801, 22.92], [7.257, 9.878, 19.172], [0.692, 1.813, 24.504], [2.448, 0.525, 24.869], [4.952, 1.677, 18.924], [2.597, 1.763, 20.582], [3.987, 9.377, 19.452], [7.523, 5.251, 14.172], [5.944, 4.398, 23.407], [7.69, 3.273, 23.113], [0.691, 7.063, 24.504], [2.278, 4.693, 21.236], [0.73, 0.091, 18.778], [7.691, 5.801, 22.924], [0.695, 6.218, 20.837], [2.749, 4.938, 17.93], [2.165, 9.729, 21.165], [0.689, 0.554, 22.924], [9.453, 10.306, 21.215], [5.95, 9.649, 23.402], [5.911, 8.484, 19.496], [3.172, 6.879, 15.269], [1.8, 7.29, 16.198], [5.977, 1.887, 21.148], [2.21, 9.043, 12.094], [10.096, 10.216, 16.281], [2.592, 8.432, 19.98], [1.182, 9.731, 14.288], [0.457, 4.824, 19.261], [7.406, 6.58, 15.602], [2.256, 7.253, 10.232], [3.001, 5.558, 14.153], [2.349, 0.281, 16.459], [4.529, 6.519, 16.302], [0.95, 0.919, 17.138], [5.493, 1.324, 15.245], [1.578, 2.446, 17.873], [8.288, 0.973, 14.672], [6.794, 1.587, 13.919], [4.844, 9.396, 16.773], [-0.001, 2.102, 15.838], [6.236, 9.317, 14.444], [4.39, 5.561, 17.743], [4.415, 6.788, 19.051], [9.929, 10.354, 14.454], [7.08, 3.284, 13.588], [4.887, 10.009, 15.174], [9.38, 4.602, 21.323], [9.4, 3.59, 19.872]]}, "run_times": ["melt and quench of 2 cells with the learned potential PET-MAD, 64 runs (172 atoms): 2,213 to 8,244 s each on 4 vCPUs (AMD EPYC, Intel Xeon).", "r²SCAN relaxation, 128 runs (172 atoms): 115 to 1,035 s each on 16 vCPUs (AMD EPYC, Intel Xeon).", "HSE06 single point, 4 runs (172 atoms): 483 to 725 s each on 16 vCPUs (AMD EPYC, Intel Xeon)."]}